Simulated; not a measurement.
{"what": "The passage of one Rh atom through monolayer 1T-TiS₂ with one S vacancy in the upper face.", "series": ["Metals through monolayer 1T-TiS₂ with one S vacancy in the upper face (the metal changes)", "Rh through openings in monolayer 1T-TiS₂ (the opening changes)", "Rh through sheets with one chalcogen vacancy in the upper face (the sheet changes)"], "method": "Plane-wave PAW DFT in our DFT code, with a smooth cutoff about 450 eV, Gaussian smearing of 0.05 eV, a dipole correction and a search for lower electronic states at each minimum and top. Structures, and every value that names no other method, are from r²SCAN+rVV10 on a shifted 2×2 k-mesh, at its own lattice constant. The values of HSE06+rVV10, rev-vdW-DF2, RPBE are single points at those structures, and not their own minima or saddles. HSE06's rVV10 has our DFT code's own fitted damping. RPBE has no dispersion. Each value under energies includes the change that r²SCAN+rVV10 gave on a shifted 4×4 k-mesh. The periodic cell is neutral, with one guest, and the sheet free-standing, with no substrate, metal film or field. Energies are static, with no zero-point or thermal terms, and with collinear spin and no spin–orbit coupling.", "search": "The learned potential PET-MAD-S 1.6 proposed the structures: it dropped the atom on up to ten spots of each face (or of one, where they're alike) and put it at 16 random places in the sheet, all within 2.6 Å of the defect's middle, and relaxed 11 ways through, of which 3 had their minima relaxed in DFT. The minima and tops given here were then relaxed in r²SCAN+rVV10, with every atom free and the cell fixed, the tops by a climbing elastic band. The atom was also dropped into the widest channel in r²SCAN+rVV10 itself. The path is the lowest over all those hops, which may be joined through copies by symmetry. Hops that looked far lower than the highest weren't climbed. No path was tried on which the atom stays behind in place of one of the sheet's, so a lower route may exist.", "lab_check": "The barriers are unchecked, as we found no measured one for a metal's passage through a known opening. Against related measurements, mostly on supported sheets or bulk crystals, r²SCAN+rVV10 missed two of our marks. Taking a top under the free atom's energy plus 0.3 eV as passable, it gave 4 of 5 reported outcomes (3 of them inferred with DFT's help), but not the only one that was blocked, Au at bilayer silica. For K on graphene it gave a binding 46% (0.46 eV) stronger, and a height just over 7% lower, than those on graphite, against marks of 25% and 7%. It met our marks on 6 bond lengths in graphene's holes (1.2% off on average; 4 are EXAFS fits of N-doped carbon powders) and on adatoms' sites and magnetism (5 of 6 right, but not Co's site).", "known_errors": "The search can miss a lower path or minimum. A second one, with other random starts and twice the effort, moved 5 of 58 random cases' barriers by over 0.1 eV: one down by 0.4 eV (53%), and four up by 8 to 14%. Another learned potential led DFT to a barrier over 0.1 eV lower in 2 of 27 (by 4 to 5%), and to such a deeper minimum in 1 of 28 (by 7% of its binding). Cells about twice as large moved 10 barriers by 0.05 eV on average (1.5% of their mean, but 45% of the smallest), and their binding energies by up to 7%, though the cases that depend most on the k-mesh weren't among them. In 4 cases VASP, on the same structures, differed by up to 0.02 eV in the barrier (at most 8%) and up to 0.13 eV in the binding energy (29% of that one).", "definitions": "A minimum counts if the guest has pulled none of the sheet's atoms from its place and lies within 3.4 Å of the defect's axis, or else only where no other was found. A landing is the lowest such one that an atom dropped from that side relaxed into, which can lie within the sheet, or at which the proposed paths stopped at over 1.9 Å from the middle on that side, if the way from there has the same top. A barrier is the path's top over that landing, so it leaves out the energy to get away again afterwards. The binding energy is the free atom's and the empty sheet's, less that of the deepest minimum that counts, which needn't lie on the path. A height is over the sheet's middle plane, as that lies about the atom. The solid metal is fcc Rh.", "empty_sheet": {"cell": "Ti16S31", "unstrained_lattice_constant_A": 3.411, "faces_are_alike": false, "widest_straight_channel_radius_to_the_nuclei_A": 1.9, "cell_moment_muB": {"r²SCAN+rVV10": 1.98, "HSE06+rVV10": 2.0, "rev-vdW-DF2": 1.12, "RPBE": 1.4}, "work_function_of_the_upper_face_eV": 5.68, "about": "This is the lowest form that was found from starts near the plain cut. One whose atoms have hopped to other sites could be lower.", "largest_move_as_the_opening_relaxed_A": 0.4}, "free_atom_moment_muB": {"r²SCAN+rVV10": 3.0, "HSE06+rVV10": 3.0, "rev-vdW-DF2": 3.0, "RPBE": 3.0}, "outcome": "A trap lies on the path, out of which the atom has to climb about 1.0 eV in r²SCAN+rVV10, more than the barrier from above.", "energies": {"barrier_from_above_eV": {"r²SCAN+rVV10": 0.77, "HSE06+rVV10": 0.71, "rev-vdW-DF2": 0.72, "RPBE": 1.02}, "barrier_from_below_eV": {"r²SCAN+rVV10": 1.39, "HSE06+rVV10": 1.23, "rev-vdW-DF2": 1.35, "RPBE": 1.54}, "binding_energy_eV": {"r²SCAN+rVV10": 4.89, "HSE06+rVV10": 4.2, "rev-vdW-DF2": 5.35, "RPBE": 4.27}, "top_over_the_free_atom_eV": {"r²SCAN+rVV10": -3.5, "HSE06+rVV10": -2.97, "rev-vdW-DF2": -4.0, "RPBE": -2.72}, "deepest_minimum_over_the_solid_metal_eV": {"r²SCAN+rVV10": 0.9}, "top_over_the_solid_metal_eV": {"r²SCAN+rVV10": 2.28}, "deepest_minimum_over_an_adatom_on_the_perfect_sheet_eV": {"r²SCAN+rVV10": -0.29, "HSE06+rVV10": -0.17, "rev-vdW-DF2": -0.22, "RPBE": -0.17}, "top_over_an_adatom_on_the_perfect_sheet_eV": {"r²SCAN+rVV10": 1.1, "HSE06+rVV10": 1.06, "rev-vdW-DF2": 1.13, "RPBE": 1.37}}, "agreement": {"barrier_from_above": "The 4 functionals span 0.31 eV (40% of r²SCAN+rVV10's value), and agree on the sign.", "binding_energy": "The 4 functionals span 1.15 eV (24% of r²SCAN+rVV10's value), and agree on the sign.", "top_over_the_free_atom": "The 4 functionals span 1.28 eV (37% of r²SCAN+rVV10's value), and agree on the sign."}, "landing_from_above": {"height_A": 1.66, "nearest_neighbours_A": {"Ti": [2.25, 3.07], "S": [2.29, 2.35, 2.45]}, "guest_hirshfeld_moment_muB": 0.03, "guest_bader_charge_e": -0.03, "sheet_bonds_opened": ["S–Ti from 2.36 to 3.34 Å", "S–Ti from 2.46 to 3.44 Å"], "largest_move_of_a_sheet_atom_A": 0.81, "cell_moment_muB": {"r²SCAN+rVV10": 0.99, "HSE06+rVV10": 1.0, "rev-vdW-DF2": 0.76, "RPBE": 0.88}, "work_function_of_the_upper_face_eV": 5.59}, "landing_from_below": {"height_A": -1.6, "nearest_neighbours_A": {"S": [2.21, 2.21, 2.22], "Ti": [2.64, 2.65, 2.65]}, "guest_hirshfeld_moment_muB": 0.0, "guest_bader_charge_e": -0.18, "largest_move_of_a_sheet_atom_A": 0.38, "cell_moment_muB": {"r²SCAN+rVV10": 0.0, "HSE06+rVV10": 1.0, "rev-vdW-DF2": 0.0, "RPBE": 0.0}, "about_the_moments": "On so coarse a k-mesh a hybrid can give a sheet with little or no gap a false moment.", "work_function_of_the_upper_face_eV": 5.63}, "top_of_the_path": {"height_A": -0.04, "nearest_neighbours_A": {"Ti": [2.36, 2.39, 2.39], "S": [2.42, 2.42, 2.44]}, "guest_hirshfeld_moment_muB": 0.0, "guest_bader_charge_e": -0.22, "largest_move_of_a_sheet_atom_A": 0.19, "cell_moment_muB": {"r²SCAN+rVV10": 0.0, "HSE06+rVV10": 1.0, "rev-vdW-DF2": 0.0, "RPBE": 0.0}, "about_the_moments": "On so coarse a k-mesh a hybrid can give a sheet with little or no gap a false moment.", "work_function_of_the_upper_face_eV": 5.63, "energy_of_bending_the_sheet_alone_eV": 0.67}, "path": {"about": "From above to below, in r²SCAN+rVV10, without the finer mesh. Energies count from the landing from above, and the images' include the smearing's entropy.", "steps": [{"minimum_eV": 0.0, "height_A": 1.66, "nearest_neighbours_A": {"Ti": [2.25, 3.07], "S": [2.29, 2.35, 2.45]}}, {"hop": "climbed", "top_eV": 0.33, "images_height_A": [1.66, 1.77, 1.63, 1.57, 1.57, 1.56, 1.53], "images_eV": [0.0, 0.22, 0.26, 0.33, 0.24, 0.22, 0.11], "images_cell_moment_muB": [1.0, 0.9, 1.0, 0.0, 0.2, 0.9, 1.0]}, {"minimum_eV": 0.12, "height_A": 1.53, "nearest_neighbours_A": {"S": [2.23, 2.46, 2.56], "Ti": [2.36, 2.57, 3.21]}}, {"hop": "climbed", "top_eV": 0.47, "images_height_A": [1.53, 1.56, 1.56, 1.57, 1.49, 1.29, 1.01, 1.04], "images_eV": [0.11, 0.23, 0.22, 0.32, 0.35, 0.47, 0.18, -0.22], "images_cell_moment_muB": [1.0, 0.9, 0.8, 0.0, 1.0, 1.0, 0.0, 0.0]}, {"minimum_eV": -0.22, "height_A": 1.04, "nearest_neighbours_A": {"S": [2.32, 2.35, 2.35], "Ti": [2.5, 2.5, 2.65]}}, {"hop": "climbed", "top_eV": 0.76, "images_height_A": [1.04, 1.02, 0.99, 0.57, -0.04, -0.71, -1.24, -1.6], "images_eV": [-0.22, 0.08, 0.36, 0.67, 0.76, 0.22, -0.42, -0.63], "images_cell_moment_muB": [0.0, 0.0, 0.9, 0.0, 0.0, 0.0, 0.0, 0.0]}, {"minimum_eV": -0.62, "height_A": -1.6, "nearest_neighbours_A": {"S": [2.21, 2.21, 2.22], "Ti": [2.64, 2.65, 2.65]}}], "crosses_this_far_from_the_axis_A": 0.0}, "structures": {"about": "Cartesian positions in Å, from r²SCAN+rVV10, of the guest and of 24 of the sheet's atoms about its way.", "cell": [[13.645, 0.0, 0.0], [-6.822, 11.817, 0.0], [0.0, 0.0, 17.0]], "empty": ["Ti -1.99 1.11 -0.25", "S -1.68 -0.97 -1.39", "S -1.72 2.87 1.35", "S -3.55 2.06 -1.51", "Ti -0.02 -2.27 -0.25", "S 1.62 -2.92 1.35", "S 0.01 -4.10 -1.51", "Ti 2.00 1.15 -0.21", "S 3.35 0.04 1.37", "S 1.65 -0.95 -1.35", "Ti 0.01 3.92 -0.02", "S 1.71 2.89 1.37", "S 0.00 1.90 -1.35", "S -1.72 4.93 -1.38", "Ti 3.41 -1.94 -0.01", "S 3.41 -3.95 -1.38", "S 5.14 -0.98 -1.38", "S 3.56 2.05 -1.51", "S 1.72 4.94 -1.39", "S -3.34 0.03 1.36", "S -5.14 -0.99 -1.39", "Ti -3.42 -1.97 0.00", "S -1.64 -2.91 1.36", "S -3.42 -3.96 -1.38"], "landing_from_above": ["Rh -1.53 0.22 1.43", "Ti -1.67 0.99 -0.68", "S -1.78 -1.12 -1.70", "S -1.62 2.66 1.26", "S -3.62 2.00 -1.47", "Ti 0.01 -2.09 -0.32", "S 1.62 -2.90 1.30", "S -0.03 -4.06 -1.45", "Ti 1.94 1.13 -0.23", "S 3.29 0.01 1.36", "S 1.71 -0.95 -1.46", "Ti 0.06 3.98 -0.02", "S 1.67 2.85 1.37", "S 0.16 2.02 -1.61", "S -1.72 4.90 -1.36", "Ti 3.40 -1.96 -0.03", "S 3.41 -3.99 -1.39", "S 5.14 -0.99 -1.38", "S 3.56 2.03 -1.48", "S 1.74 4.95 -1.36", "S -3.79 -0.03 1.69", "S -5.16 -0.95 -1.33", "Ti -3.41 -1.80 0.08", "S -1.47 -2.13 1.51", "S -3.39 -3.89 -1.26"], "landing_from_below": ["Rh 0.00 0.00 -1.76", "Ti -1.92 1.11 -0.33", "S -1.91 -1.10 -1.58", "S -1.70 2.82 1.31", "S -3.56 2.05 -1.53", "Ti 0.00 -2.22 -0.32", "S 1.59 -2.88 1.32", "S 0.01 -4.11 -1.53", "Ti 1.92 1.11 -0.32", "S 3.29 0.06 1.32", "S 1.92 -1.11 -1.58", "Ti 0.00 3.93 -0.01", "S 1.70 2.83 1.31", "S 0.00 2.20 -1.58", "S -1.74 4.98 -1.34", "Ti 3.41 -1.97 -0.01", "S 3.45 -4.00 -1.34", "S 5.19 -0.98 -1.34", "S 3.56 2.05 -1.53", "S 1.74 4.98 -1.34", "S -3.30 0.06 1.31", "S -5.19 -0.98 -1.34", "Ti -3.40 -1.97 -0.01", "S -1.60 -2.88 1.31", "S -3.44 -4.00 -1.34"], "top_of_the_path": ["Rh -0.02 0.01 -0.11", "Ti -2.07 1.19 -0.09", "S -1.76 -1.02 -1.44", "S -1.74 2.95 1.40", "S -3.59 2.07 -1.51", "Ti -0.01 -2.38 -0.17", "S 1.66 -2.96 1.37", "S 0.00 -4.17 -1.54", "Ti 2.06 1.20 -0.17", "S 3.40 0.05 1.37", "S 1.75 -1.01 -1.44", "Ti 0.01 3.91 -0.03", "S 1.74 2.93 1.38", "S 0.01 2.03 -1.44", "S -1.72 4.95 -1.38", "Ti 3.40 -1.96 -0.04", "S 3.43 -3.97 -1.39", "S 5.15 -0.99 -1.39", "S 3.61 2.08 -1.54", "S 1.72 4.95 -1.38", "S -3.42 0.03 1.40", "S -5.14 -0.99 -1.38", "Ti -3.38 -1.97 -0.03", "S -1.66 -2.97 1.38", "S -3.43 -3.97 -1.38"]}, "run_times": ["relaxation with r²SCAN+rVV10 in our DFT code (3 atoms): 6 s on 8 vCPUs (AMD EPYC).", "starting structures, relaxed by the learned potential PET-MAD-S 1.6 (47 atoms): 35 s on 4 vCPUs (AMD EPYC).", "r²SCAN+rVV10 relaxations in our DFT code, with searches for lower electronic states, 28 runs (47 to 48 atoms): 149 to 832 s each on 16 vCPUs (AMD EPYC).", "a search for resting places and paths, by the learned potential PET-MAD-S 1.6 (48 atoms): 892 s on 8 vCPUs (AMD EPYC).", "r²SCAN+rVV10 climbing elastic band in our DFT code, with a search for lower electronic states at its top, 7 runs (48 atoms): 519 to 1,990 s each on 16 vCPUs (AMD EPYC, Intel Xeon).", "single points in our DFT code, with searches for lower electronic states, by r²SCAN+rVV10, rev-vdW-DF2, RPBE, 5 runs (1 to 48 atoms): 60 to 796 s each on 16 vCPUs (AMD EPYC).", "HSE06+rVV10 single point in our DFT code, started from r²SCAN+rVV10's, with searches for lower electronic states, 5 runs (1 to 48 atoms): 14 to 136 s each on one H200.", "single points in our DFT code, with searches for lower electronic states, by r²SCAN+rVV10 (47 atoms): 277 s on 16 vCPUs (AMD EPYC).", "r²SCAN+rVV10 relaxation of the solid metal in our DFT code (1 atoms): 10 s on 8 vCPUs (AMD EPYC)."]}